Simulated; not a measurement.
{"formula": "Cs3TiCl7", "space_group": "P4/mbm", "property": "orbital make-up of the electronic states", "method": {"name": "r²SCAN+rVV10, with Löwdin's projections of the states", "program": "our DFT code", "known_error": "In our tests on 61 crystals, our DFT code and VASP agreed within 0.05 eV on a centre and 1 point on a share nine times in ten, but another choice of orbitals often changes a share by 10 to 60% of itself, and typically moves a centre by 0.1 eV, or by 0.3 for an early metal's d and 0.7 for a metal's p."}, "notes": ["Our DFT code projects the states on free atoms' orbitals, made orthogonal by Löwdin's method, and our own script averages over energy, so counts and shares are approximate.", "A shell's centre is the mean energy of the middle 80% of its filled states, over all its element's atoms, and its marks are the means around their 10% and 90% points. Its count includes its share of the bonds, so a formally empty shell has one too.", "Energies are from the valence-band top, and states are counted down to −17 eV. A shell may have gaps between its marks, so its centre is a mean and needn't be a level. Weight in a distant band can pull a mark far out, and the centre too.", "The shares of the highest filled and the lowest empty state are means over any states that are degenerate with them. Those within 0.3 eV can differ, since a flatter band nearby can outweigh that state.", "The rest of the states lies in shells that aren't named, such as most elements' outer s, or in no orbital, as between the atoms. Most metals' empty p shells aren't projected on, so their neighbours' counts and shares take in part of that weight.", "The empty d shell of Cs isn't projected on, so the other atoms' shares take in part of that weight.", "These states are calculated without spin–orbit coupling, which would split Cs 5p.", "The remaining notes are on the crystal's structure and ground state.", "The gap of a halide in r²SCAN+rVV10 is typically 25 to 35% too narrow, by our tests."], "structure": {"cell": {"a": 9.866, "c": 7.158}, "sites": [["Cs", "2a", 0, 0, 0], ["Cs", "4h", 0.178, 0.678, 0.5], ["Ti", "2d", 0, 0.5, 0], ["Cl", "2b", 0, 0, 0.5], ["Cl", "4g", 0.1675, 0.6675, 0], ["Cl", "8k", 0.3817, 0.8817, 0.2326]], "relaxed_in": "r²SCAN+rVV10", "starting_structure": "a calculated one from the Alexandria database"}, "values": {"filled_shells": {"Cs 5p": {"electrons_per_atom": 6.0, "centre_eV": -6.28, "lower_mark_eV": -6.5, "upper_mark_eV": -5.8}, "Ti 3d": {"electrons_per_atom": 2.4, "centre_eV": null, "lower_mark_eV": null, "upper_mark_eV": -2.4}, "Cl 3p": {"electrons_per_atom": 5.5, "centre_eV": -1.68, "lower_mark_eV": -3.2, "upper_mark_eV": -0.2}}, "shares_within_0.3_eV_of_the_valence_band_top_percent": {"Cl 3p": 96, "the rest": 4}, "shares_within_0.3_eV_of_the_conduction_band_bottom_percent": {"Ti 3d": 81, "Cl 3p": 16, "the rest": 3}, "shares_of_the_highest_filled_state_percent": {"Cl 3p": 97, "the rest": 3}, "shares_of_the_lowest_empty_state_percent": {"Ti 3d": 82, "Cl 3p": 14, "the rest": 4}}, "ground_state": {"method": "r²SCAN+rVV10", "program": "our DFT code", "energy_above_hull_meV_per_atom": 32, "magnetic_order": "none"}, "notes_on_the_results": {"notes": ["Part of Ti 3d lies far down, among the s bands, which pull its lower mark down to −8.5 eV, and can pull its centre too, which comes out at −2.97 eV, so neither is given as a value.", "The highest energy at which Cs 5p holds most of the states is −6.00 eV, and the next band begins 2.10 eV above that."]}, "run_times": {"this_property": ["Our DFT code, r²SCAN+rVV10 single point with density of states (22 atoms, 36 k-points, 288-point k-mesh for the density of states): 48 s on 16 vCPUs (Intel Xeon)."]}}